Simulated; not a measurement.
{"formula": "LiCa2AuN2", "space_group": "P4_2/mnm", "property": "effective masses", "method": {"name": "r²SCAN without spin–orbit coupling or phonons, as the bare bands' conductivity masses, averaged over each edge's carriers at 300 K", "program": "The DFT code and BoltzTraP2 26.3.1", "known_error": "In our tests against HSE06 with spin–orbit coupling, r²SCAN's mean masses were 8% off for the electrons of 12 semiconductors and 13% off for the holes of nine, which were mostly too light."}, "notes": ["A carrier's mass is the harmonic mean over directions.", "The distance to the next band is the least at one k-point, among the states within 0.1 eV of the edge.", "Spin–orbit coupling on its heavy atoms can change the masses markedly.", "Spin–orbit coupling splits a degenerate valence top, and can make the holes' density-of-states mass lighter.", "The remaining notes are on the crystal's structure and ground state.", "The gap in r²SCAN is typically 20 to 30% too narrow, by our tests.", "With spin–orbit coupling a gap in r²SCAN is usually too narrow, so it needn't be nearer the real one than the gap without."], "values": {"electron_mass_mₑ": 0.91, "electron_masses_by_direction_mₑ": {"in the ab plane": 0.64, "along c": 5.0}, "electron_density_of_states_mass_mₑ": 2.0, "effective_density_of_conduction_states_at_300_K_per_cm3": 7.3e+19, "conduction_bottom_at": "Γ", "distance_to_the_next_conduction_band_eV": 0.0, "hole_mass_mₑ": 2.1, "hole_masses_by_direction_mₑ": {"in the ab plane": 1.5, "along c": 11}, "hole_density_of_states_mass_mₑ": 4.4, "effective_density_of_valence_states_at_300_K_per_cm3": 2.3e+20, "valence_top_at": "Γ", "distance_to_the_next_valence_band_eV": 0.0}, "structure": {"cell": {"a": 5.439, "c": 6.549}, "sites": [["Li", "2a", 0, 0, 0], ["Ca", "4d", 0, 0.5, 0.25], ["Au", "2b", 0, 0, 0.5], ["N", "4f", 0.2352, 0.2352, 0]], "relaxed_in": "r²SCAN", "starting_structure": "a calculated one, made by putting other elements into a structure from the Materials Project or the Crystallography Open Database and relaxing it with the learned potential PET-OMat"}, "ground_state": {"method": "r²SCAN", "program": "dft", "energy_above_hull_meV_per_atom": 0, "magnetic_order": "none"}, "notes_on_the_results": {"notes": ["Two bands meet at the conduction bottom, to within 5 meV.", "Two bands meet at the valence top, to within 5 meV."]}, "run_times": {"this_property": ["r²SCAN single point with band energies (12 atoms, 54 k-points, bands at 39 k-points): 19 s on 4 vCPUs (Intel Xeon).", "r²SCAN single point with band energies, 5 runs (12 atoms, 54 k-points): from 10 s (bands at 241 k-points) to 37 s (bands at 320 k-points) on 16 vCPUs (Intel Xeon), summing to 88 s.", "BoltzTraP2, band interpolation and Boltzmann transport (12 atoms, 7 bands, 565 irreducible k-points): 14 s on 4 vCPUs (Intel Xeon).", "Together these used 26 vCPU-minutes."]}}